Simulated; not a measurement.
{"material": "K(110) on Ta-ended TaN(10−11) (tungsten carbide structure)", "family": "metal films on conducting carbides and nitrides", "design": {"metal": "K(110)", "substrate": "theta-TaN(10-11):Ta"}, "interface": "K(110) on Ta-ended TaN(10−11) (tungsten carbide structure)", "metal_structure": "bcc", "model": "A clean film on a clean face, at 0 K. It is strained to a common cell with at least six of its atoms to a layer, and never to a smaller one or a multiple of that, even where the two lattices match, so it usually meets the face at many different sites. The work of adhesion is the work to part them, or twice the metal's surface energy if that is less. The contact angle follows from it by the Young–Dupré equation.", "method": "r²SCAN+rVV10 with PAW at 450 eV, in the DFT code. The learned potential PET-MAD searched for the face's reconstruction and the film's placing, and DFT relaxed the lowest that it found, with the ceramic's lower half held and the film's outer layers rigid. There is no dipole correction. Each material's crystal and surface energy, and an insulator's band edges, were calculated once beforehand, and aren't among this design's timed runs.", "check_against_measurements": {"summary": "The work of adhesion was compared with published wetting, mostly read at second hand (Samsonov 1980, Xiao 1996, Nicholas 1998, Frage 2002, and others). Nearly all is of liquid drops, whose works were divided by 0.78, the median ratio of the liquids' measured tensions to the calculated surface energies. Only six pairs on these crystals were scored, too few for a verdict. Changes between Ag, Cu, Co and Ni on TiN were 0.89 J/m² off, against 1.68 for predicting none. The one change of substrate was 2.7 J/m² off, against a single doubtful angle for Co on ZrN, so the least change is supported only for a change of metal. On TiN and TiC, Ag, Cu, Co and Sn came out 0.5 to 1.2 J/m² too high. Pairs that reacted in the laboratory or were disputed were left out, though some are allowed here, such as Co on TiC. The angle was not scored, and the height is unchecked. Those six are all on the rock salt structure. Two that were found later, Cu on Mo₂C and Ag on Ti₂SnC, were missed by 0.1 and 0.2 J/m². The second was calculated to wet fully, so its value is just twice silver's surface energy. The other structures are unchecked, as are films of Sb, Bi and compounds.", "properties": {"work of adhesion": {"bar": "missed, with an error in a change of 1.30 J/m² where at most 0.45 was allowed, on 4 independent changes where 8 were needed", "least_change_taken_as_resolved": "1.5 J/m²"}}}, "warnings": ["This face's ending names its highest atoms, or an ionic crystal's highest cation, which needn't make up its whole outer plane."], "caution": "Some of these results are doubtful; see the notes after them.", "work_of_adhesion_J_per_m2": 0.26, "work_to_part_J_per_m2": 1.11, "work_to_part_before_sides_relax_J_per_m2": 1.17, "work_to_part_by_PET_MAD_J_per_m2": 0.61, "given_back_as_sides_relax_J_per_m2": {"film": 0.06, "ceramic": 0.01}, "contact_angle_degrees": 0, "metal_surface_energy_J_per_m2": 0.13, "ceramic_surface_energy_mean_of_both_faces_J_per_m2": 3.71, "first_layer_above_highest_ceramic_atom_angstrom": 2.94, "first_layer_to_nearest_ceramic_atom": {"K–N": {"least_angstrom": 3.29, "mean_angstrom": 3.39, "film_atoms": 6, "film_atoms_near_the_least": 6, "near_means_within_angstrom": 0.35}, "K–Ta": {"least_angstrom": 3.45, "mean_angstrom": 3.5, "film_atoms": 6, "film_atoms_near_the_least": 6, "near_means_within_angstrom": 0.35}}, "in_the_top_angstrom_of_a_cell_of_the_bare_face": "1 Ta and 1 N", "area_angstrom2": 123.7, "film_principal_strains": [0.033, 0.0042], "angle_as_laid_between_film_shortest_in_plane_bond_and_face_shortest_repeat_degrees": 33.2, "k_mesh": [3, 2, 1], "crystals": ["TaN is indexed in P-6m2, with a = 2.930 Å, c = 2.880 Å, as DFT relaxed it. It started from the Crystallography Open Database's entry 1538016, which PET-MAD relaxed first."], "structure_relaxed_by_PET_MAD": {"cell_angstrom": [[-0.07, -10.949, 0.0], [11.28, -2.737, 0.0], [0.0, 0.0, 33.219]], "elements": ["N", "N", "N", "N", "N", "N", "N", "N", "N", "N", "N", "Ta", "Ta", "Ta", "Ta", "Ta", "Ta", "Ta", "Ta", "Ta", "Ta", "Ta", "N", "N", "N", "N", "N", "N", "N", "N", "N", "N", "N", "Ta", "Ta", "Ta", "Ta", "Ta", "Ta", "Ta", "Ta", "Ta", "Ta", "Ta", "N", "N", "N", "N", "N", "N", "N", "N", "N", "N", "N", "Ta", "Ta", "Ta", "Ta", "Ta", "Ta", "Ta", "Ta", "Ta", "Ta", "Ta", "N", "N", "N", "N", "N", "N", "N", "N", "N", "N", "N", "Ta", "Ta", "Ta", "Ta", "Ta", "Ta", "Ta", "Ta", "Ta", "Ta", "Ta", "N", "N", "N", "N", "N", "N", "N", "N", "N", "N", "N", "Ta", "Ta", "Ta", "Ta", "Ta", "Ta", "Ta", "Ta", "Ta", "Ta", "Ta", "K", "K", "K", "K", "K", "K", "K", "K", "K", "K", "K", "K", "K", "K", "K", "K", "K", "K", "K", "K", "K", "K", "K", "K"], "positions_angstrom": [[6.042, -8.582, 5.5], [1.934, -8.582, 5.5], [7.087, -5.844, 5.5], [2.979, -5.844, 5.5], [10.151, -8.582, 5.5], [8.132, -3.107, 5.5], [4.024, -3.107, 5.5], [11.195, -5.844, 5.5], [4.998, -11.319, 5.5], [0.96, -0.37, 5.5], [9.106, -11.319, 5.5], [8.279, -9.435, 5.764], [4.171, -9.435, 5.764], [9.324, -6.698, 5.764], [5.216, -6.698, 5.764], [1.107, -6.698, 5.764], [10.368, -3.96, 5.764], [6.26, -3.96, 5.764], [2.152, -3.96, 5.764], [7.234, -12.172, 5.764], [3.196, -1.223, 5.764], [0.062, -9.435, 5.764], [7.203, -10.591, 7.324], [3.095, -10.591, 7.324], [8.248, -7.854, 7.324], [4.14, -7.854, 7.324], [0.032, -7.854, 7.324], [9.293, -5.117, 7.324], [5.184, -5.117, 7.324], [1.076, -5.117, 7.324], [6.229, -2.38, 7.324], [2.121, -2.38, 7.324], [10.267, -13.329, 7.324], [6.188, -8.635, 7.636], [2.079, -8.635, 7.636], [7.232, -5.898, 7.636], [3.124, -5.898, 7.636], [10.296, -8.635, 7.636], [8.277, -3.16, 7.636], [4.169, -3.16, 7.636], [0.06, -3.16, 7.636], [5.143, -11.372, 7.636], [1.105, -0.423, 7.636], [9.251, -11.372, 7.636], [5.188, -9.82, 9.235], [1.08, -9.82, 9.235], [6.233, -7.083, 9.235], [2.125, -7.083, 9.235], [9.297, -9.82, 9.235], [7.278, -4.346, 9.235], [3.169, -4.346, 9.235], [10.341, -7.083, 9.235], [4.214, -1.608, 9.235], [0.106, -1.608, 9.235], [8.252, -12.557, 9.235], [7.248, -10.606, 9.544], [3.141, -10.607, 9.547], [8.296, -7.869, 9.544], [4.185, -7.87, 9.546], [0.081, -7.869, 9.544], [9.338, -5.132, 9.544], [5.231, -5.132, 9.544], [1.123, -5.132, 9.547], [6.273, -2.395, 9.545], [2.169, -2.395, 9.545], [10.313, -13.343, 9.544], [7.298, -9.06, 11.157], [3.186, -9.057, 11.158], [8.342, -6.32, 11.156], [4.234, -6.323, 11.153], [0.127, -6.319, 11.158], [9.382, -3.584, 11.149], [5.276, -3.583, 11.155], [1.17, -3.584, 11.152], [6.246, -11.795, 11.154], [2.212, -0.844, 11.153], [10.358, -11.795, 11.151], [5.228, -9.839, 11.476], [1.121, -9.832, 11.474], [6.281, -7.104, 11.467], [2.167, -7.102, 11.48], [9.347, -9.837, 11.458], [7.32, -4.362, 11.473], [3.216, -4.365, 11.472], [10.386, -7.099, 11.475], [4.255, -1.627, 11.481], [0.148, -1.628, 11.463], [8.288, -12.579, 11.467], [5.338, -8.309, 12.992], [1.211, -8.305, 13.006], [6.377, -5.574, 12.995], [2.27, -5.571, 13.002], [9.437, -8.305, 12.992], [7.414, -2.832, 13.0], [3.31, -2.833, 13.002], [10.482, -5.568, 12.998], [4.278, -11.044, 13.009], [0.237, -0.09, 12.989], [8.389, -11.043, 12.987], [7.36, -9.082, 13.299], [3.219, -9.071, 13.342], [8.355, -6.325, 13.328], [4.282, -6.34, 13.308], [0.146, -6.324, 13.337], [9.437, -3.594, 13.308], [5.307, -3.602, 13.334], [1.216, -3.591, 13.315], [6.28, -11.798, 13.323], [2.213, -0.851, 13.315], [10.358, -11.805, 13.308], [10.513, -16.903, 16.261], [13.987, -19.147, 16.294], [17.139, -21.953, 16.262], [11.992, -23.038, 16.297], [15.127, -25.879, 16.249], [19.053, -16.406, 16.235], [10.655, -14.085, 20.349], [14.313, -16.794, 20.381], [18.102, -19.462, 20.059], [10.639, -19.673, 20.124], [14.409, -22.318, 20.268], [18.123, -24.976, 20.208], [10.773, -16.811, 23.971], [14.521, -19.548, 23.971], [18.27, -22.285, 23.971], [10.738, -22.285, 23.971], [14.486, -25.022, 23.971], [18.305, -16.811, 23.971], [10.79, -14.074, 27.719], [14.539, -16.811, 27.719], [18.287, -19.548, 27.719], [10.755, -19.548, 27.719], [14.504, -22.285, 27.719], [18.252, -25.022, 27.719]]}, "structure_relaxed_by_DFT": {"cell_angstrom": [[-0.07, -10.949, 0.0], [11.28, -2.737, 0.0], [0.0, 0.0, 33.219]], "elements": ["N", "N", "N", "N", "N", "N", "N", "N", "N", "N", "N", "Ta", "Ta", "Ta", "Ta", "Ta", "Ta", "Ta", "Ta", "Ta", "Ta", "Ta", "N", "N", "N", "N", "N", "N", "N", "N", "N", "N", "N", "Ta", "Ta", "Ta", "Ta", "Ta", "Ta", "Ta", "Ta", "Ta", "Ta", "Ta", "N", "N", "N", "N", "N", "N", "N", "N", "N", "N", "N", "Ta", "Ta", "Ta", "Ta", "Ta", "Ta", "Ta", "Ta", "Ta", "Ta", "Ta", "N", "N", "N", "N", "N", "N", "N", "N", "N", "N", "N", "Ta", "Ta", "Ta", "Ta", "Ta", "Ta", "Ta", "Ta", "Ta", "Ta", "Ta", "N", "N", "N", "N", "N", "N", "N", "N", "N", "N", "N", "Ta", "Ta", "Ta", "Ta", "Ta", "Ta", "Ta", "Ta", "Ta", "Ta", "Ta", "K", "K", "K", "K", "K", "K", "K", "K", "K", "K", "K", "K", "K", "K", "K", "K", "K", "K", "K", "K", "K", "K", "K", "K"], "positions_angstrom": [[6.042, -8.582, 5.5], [1.934, -8.582, 5.5], [7.087, -5.844, 5.5], [2.979, -5.844, 5.5], [10.151, -8.582, 5.5], [8.132, -3.107, 5.5], [4.024, -3.107, 5.5], [11.195, -5.844, 5.5], [4.998, -11.319, 5.5], [0.96, -0.37, 5.5], [9.106, -11.319, 5.5], [8.279, -9.435, 5.764], [4.171, -9.435, 5.764], [9.324, -6.698, 5.764], [5.216, -6.698, 5.764], [1.107, -6.698, 5.764], [10.368, -3.96, 5.764], [6.26, -3.96, 5.764], [2.152, -3.96, 5.764], [7.234, -12.172, 5.764], [3.196, -1.223, 5.764], [0.062, -9.435, 5.764], [7.203, -10.591, 7.324], [3.095, -10.591, 7.324], [8.248, -7.854, 7.324], [4.14, -7.854, 7.324], [0.032, -7.854, 7.324], [9.293, -5.117, 7.324], [5.184, -5.117, 7.324], [1.076, -5.117, 7.324], [6.229, -2.38, 7.324], [2.121, -2.38, 7.324], [10.267, -13.329, 7.324], [6.188, -8.635, 7.636], [2.079, -8.635, 7.636], [7.232, -5.898, 7.636], [3.124, -5.898, 7.636], [10.296, -8.635, 7.636], [8.277, -3.16, 7.636], [4.169, -3.16, 7.636], [0.06, -3.16, 7.636], [5.143, -11.372, 7.636], [1.105, -0.423, 7.636], [9.251, -11.372, 7.636], [5.188, -9.82, 9.235], [1.08, -9.82, 9.235], [6.233, -7.083, 9.235], [2.125, -7.083, 9.235], [9.297, -9.82, 9.235], [7.278, -4.346, 9.235], [3.169, -4.346, 9.235], [10.341, -7.083, 9.235], [4.214, -1.608, 9.235], [0.106, -1.608, 9.235], [8.252, -12.557, 9.235], [7.243, -10.605, 9.55], [3.136, -10.604, 9.552], [8.289, -7.868, 9.55], [4.179, -7.868, 9.552], [0.073, -7.867, 9.551], [9.333, -5.131, 9.551], [5.225, -5.131, 9.551], [1.119, -5.132, 9.552], [6.269, -2.394, 9.552], [2.162, -2.394, 9.55], [10.308, -13.343, 9.549], [7.292, -9.056, 11.155], [3.184, -9.053, 11.163], [8.338, -6.318, 11.159], [4.229, -6.32, 11.154], [0.124, -6.316, 11.164], [9.381, -3.583, 11.153], [5.274, -3.58, 11.162], [1.167, -3.582, 11.154], [6.246, -11.793, 11.157], [2.208, -0.842, 11.154], [10.354, -11.793, 11.152], [5.229, -9.836, 11.467], [1.123, -9.832, 11.461], [6.278, -7.102, 11.459], [2.167, -7.099, 11.473], [9.342, -9.834, 11.456], [7.32, -4.362, 11.464], [3.215, -4.363, 11.466], [10.386, -7.099, 11.463], [4.257, -1.626, 11.465], [0.147, -1.627, 11.458], [8.292, -12.577, 11.456], [5.326, -8.304, 12.997], [1.196, -8.301, 12.993], [6.355, -5.562, 12.968], [2.254, -5.563, 12.999], [9.422, -8.295, 12.976], [7.41, -2.826, 13.004], [3.294, -2.82, 12.98], [10.472, -5.569, 12.999], [4.261, -11.039, 12.988], [0.222, -0.08, 12.967], [8.372, -11.04, 12.967], [7.342, -9.074, 13.326], [3.217, -9.07, 13.359], [8.356, -6.332, 13.342], [4.277, -6.334, 13.331], [0.143, -6.321, 13.357], [9.427, -3.592, 13.336], [5.305, -3.597, 13.354], [1.205, -3.588, 13.337], [6.282, -11.796, 13.34], [2.218, -0.85, 13.329], [10.359, -11.805, 13.324], [10.395, -16.853, 16.29], [13.852, -19.084, 16.306], [17.066, -21.852, 16.314], [11.97, -23.026, 16.326], [15.104, -25.827, 16.295], [18.916, -16.37, 16.279], [10.671, -14.097, 20.338], [14.338, -16.817, 20.388], [18.112, -19.437, 20.141], [10.591, -19.653, 20.118], [14.403, -22.291, 20.328], [18.109, -24.976, 20.244], [10.768, -16.812, 23.96], [14.517, -19.55, 23.96], [18.265, -22.287, 23.96], [10.733, -22.287, 23.96], [14.481, -25.024, 23.96], [18.3, -16.812, 23.96], [10.786, -14.075, 27.709], [14.534, -16.812, 27.709], [18.282, -19.55, 27.709], [10.751, -19.55, 27.709], [14.499, -22.287, 27.709], [18.247, -25.024, 27.709]]}, "work_of_adhesion_is_capped": "The calculated work to part is larger than the metal's own work of cohesion, so the work of adhesion is the latter. The work to part is the interface's, and a margin of under about 0.1 J/m² doesn't settle which would break first.", "notes_on_the_results": {"warnings": ["The first layer's atoms have moved sideways against one another by 1.0 Å in rms, so that layer has turned or rearranged under the rest of the film, and the results are for that structure. In PET-MAD this placing takes 0.61 J/m² to part, against a median of 0.60 for all 16."]}, "run_times": ["search of a film's placings with PET-MAD (134 atoms): 92 s on 16 vCPUs (AMD EPYC).", "r²SCAN+rVV10 relaxation of a slab, 5 runs (24 to 134 atoms): 22 to 244 s each on 16 vCPUs (AMD EPYC, Intel Xeon)."]}